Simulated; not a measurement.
{"formula": "Ba3LaTe4", "space_group": "Cmmm", "property": "surface energy and work function", "of": {"face": "(2 0 1)", "termination": "Te, with Ba3LaTe2 at 0.11 Å beneath it as cut"}, "method": {"name": "r²SCAN+rVV10 on a slab", "program": "dft", "known_error": "In our r²SCAN tests, work functions were 0.2 eV too low on average and up to 0.7 (37 faces of 16 crystals), and five elements' mean surface energies within 21% of measurement; compounds' are untested."}, "notes": ["The surface stress is rough: in our test on one face of a metal, it went from 0.8 to 1.9 N/m with the mesh and the thickness.", "The cut breaks 6.4 Ba–Te (3.43 to 3.53 Å) and 2.1 La–Te (3.32 Å) bonds per nm², for the two new faces together.", "The slab is bare and stoichiometric. A learned potential (PET-OMat) chose its cut and starting positions, from which r²SCAN+rVV10 relaxed it. A reconstruction may have been missed, and no other thickness was tried.", "The values leave out spin–orbit coupling."], "caution": "Some of these results are doubtful; see the notes after them.", "values": {"surface_energy_J_per_m2": 0.43, "work_function_eV": 2.43, "tensile_surface_stress_averaged_over_directions_N_per_m": 0.6, "outer_atoms_move_out_from_slab_middle_A": {"Te": -0.03}}, "structure": {"cell": {"a": 9.733, "b": 13.697, "c": 4.817}, "sites": [["Ba", "2a", 0, 0, 0], ["Ba", "4f", 0.25, 0.25, 0.5], ["La", "2b", 0.5, 0, 0], ["Te", "4h", 0.2655, 0, 0.5], ["Te", "4i", 0, 0.2592, 0]], "relaxed_in": "r²SCAN+rVV10", "starting_structure": "a calculated one from the Alexandria database", "slab": {"atoms": 24, "thickness_A": 10.3, "surface_cell": {"a": 9.68, "b": 9.68, "gamma": 90.0}}}, "ground_state": {"method": "r²SCAN+rVV10", "program": "dft", "energy_above_hull_meV_per_atom": 31, "magnetic_order": "none"}, "notes_on_the_results": {"notes": ["Those differ slightly, which adds to the error of any difference between the runs, and can by itself fail a check."]}, "run_times": {"this_property": ["The learned potential PET-OMat, first guess at the structure, which DFT may not use (8 atoms): 10 s on 4 vCPUs (AMD EPYC).", "The learned potential PET-OMat, screening and relaxations of candidate slabs, 3 runs (at most 112 atoms): from 33 s (1 face) to 2.7 min (13 faces) on 16 vCPUs (AMD EPYC), summing to 3.9 min.", "r²SCAN+rVV10 relaxation in a fixed cell, 3 runs (cell with vacuum): from 29 s (24 atoms, 16 k-points, 4 steps) to 1.7 min (32 atoms, 20 k-points, 4 steps) on 16 vCPUs (Intel Xeon), summing to 3.1 min.", "r²SCAN+rVV10 single point, 5 runs: from 19 s (8 atoms, 684 k-points) to 38 s (16 atoms, 378 k-points) on 16 vCPUs, summing to 2.6 min.", "r²SCAN+rVV10 single point (32 atoms, 42 k-points, cell with vacuum): 11 min on 16 vCPUs (Intel Xeon).", "Together these used 5.4 vCPU-hours.", "These runs were for 3 cuts of its faces together."]}}